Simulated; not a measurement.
{"formula": "CaAg4Ge2", "space_group": "Cmmm", "property": "electric field gradients and quadrupole couplings", "method": {"name": "r²SCAN", "program": "dft", "known_error": "In our tests on 74 crystals, 83 quadrupole couplings of various elements lay typically 10% from the measured ones, and within 25% four times in five, though small ones can be far off."}, "notes": ["The gradients are for atoms at rest. Vzz is the tensor's principal value of largest size. A coupling is the size of eQVzz/h, for the isotope's tabulated quadrupole moment Q (Stone, IAEA, INDC(NDS)-0833, 2021). A site's number counts its element's sites in the structure's order."], "caution": "Some of these results are doubtful; see the notes after them.", "values": {"sites": {"Ca": {"Vzz_1e21_V_per_m2": 0.62, "asymmetry": 0.19, "Vzz_axis": "along b", "isotope": "43Ca", "quadrupole_coupling_size_MHz": 0.613, "highest_NQR_line_MHz": 0.131}, "Ag1": {"Vzz_1e21_V_per_m2": 2.44, "asymmetry": 0.48}, "Ag2": {"Vzz_1e21_V_per_m2": -2.55, "asymmetry": 0.58}, "Ge": {"Vzz_1e21_V_per_m2": 5.92, "asymmetry": 0.01, "isotope": "73Ge", "quadrupole_coupling_size_MHz": 28.1, "highest_NQR_line_MHz": 4.68}}}, "structure": {"cell": {"a": 4.306, "b": 14.741, "c": 4.307}, "sites": [["Ca", "2a", 0, 0, 0], ["Ag", "4i", 0, 0.3165, 0], ["Ag", "4j", 0, 0.1828, 0.5], ["Ge", "4j", 0, 0.4182, 0.5]], "relaxed_in": "r²SCAN", "starting_structure": "a calculated one from the Alexandria database"}, "ground_state": {"method": "r²SCAN", "program": "dft", "energy_above_hull_meV_per_atom": 42, "magnetic_order": "none"}, "notes_on_the_results": {"notes": ["At Ag1, Ag2 and Ge, a coarser mesh of k-points may change the gradient by up to a quarter, or by 0.04 × 10²¹ V/m² where it is small."]}, "run_times": {"this_property": ["r²SCAN single point with electric field gradients, 2 runs (7 atoms): 12 s (1,350 k-points) and 20 s (2,940 k-points) on 16 vCPUs (AMD EPYC)."]}}